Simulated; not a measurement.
{"formula": "AgCdO2", "space_group": "C2/m", "property": "refractive index and optical absorption", "method": {"name": "r²SCAN by independent particles, moved to HSE06's gap, without excitons, local fields, phonons or spin–orbit coupling", "program": "dft", "known_error": "In our tests on 54 crystals with direct gaps over 1.2 eV, it missed the refractive index measured below the gap by 3% on average, while Abbe numbers were about a quarter too high, and absorption near the edge was often only half the measured."}, "notes": ["Coordinates of k are in the reciprocal axes of the conventional cell.", "The remaining notes are on the crystal's structure and ground state.", "The gap of an oxide of Zn, Cd, In or tetravalent Sn in r²SCAN is often half the real one."], "caution": "Some of these results are doubtful; see the notes after them.", "values": {"refractive_index_at_long_wavelengths": 3.92, "electronic_permittivity": 16.5, "refractive_index_at_589_nm": 2.15, "refractive_index_at_589_nm_by_polarisation": {"along b": 1.01, "at 34° from c": 2.54, "at 31° from a": 2.87}, "birefringence_at_long_wavelengths": 2.501, "birefringence_at_589_nm": 1.867, "abbe_number": null, "onset_of_direct_absorption_at_1_per_μm_eV": 0.96, "onset_above_band_gap_eV": 0.27, "onset_of_direct_absorption_at_10_per_μm_eV": 1.03, "direct_absorption_at_589_nm_per_μm": 45, "efficiency_of_an_ideal_solar_cell_0.5_μm_thick_by_direct_absorption_percent": 18.8}, "structure": {"cell": {"a": 6.722, "b": 9.166, "c": 3.38, "beta": 92.21}, "sites": [["Ag", "2a", 0, 0, 0], ["Ag", "2b", 0, 0.5, 0], ["Cd", "4f", 0.25, 0.25, 0.5], ["O", "4g", 0, 0.2266, 0], ["O", "4i", 0.2499, 0, 0.3726]], "relaxed_in": "r²SCAN", "starting_structure": "a calculated one from the Materials Project"}, "ground_state": {"method": "r²SCAN", "program": "dft", "energy_above_hull_meV_per_atom": 6, "magnetic_order": "none"}, "notes_on_the_results": {"notes": ["Every transition is moved up by 0.56 eV, which makes the least direct gap 0.96 eV, as in HSE06. The band gap in HSE06 is 0.69 eV, and without phonons nothing is absorbed between the two.", "The transition across r²SCAN's least direct gap, at a point near k = (0.22, 0.59, −0.38), is allowed: its Kane energy 2|p|²/m is 1.20 eV, as a mean over polarisations.", "Some polarisation reaches 1 per μm at 0.96 eV, and at 1.19 eV all of them do, a spread of 0.23 eV. The first polarisation lies along b and the last at 38° from c, 90° apart.", "Up to 8 eV, the mean ε₂, smoothed by 0.1 eV, has peaks of 30 at 1.4 eV, 9.6 at 2.5 eV and 3.5 at 5.6 eV.", "Light of 589 nm lies above the direct gap, so the index there is the real part of a complex one, which we haven't tested and which can change fast with the wavelength. The mean index doesn't rise from 656 nm to 486, where it is 2.67 and 2.42, so it has no Abbe number.", "The mean indices, the absorption, its onsets and the efficiency are from n and k averaged over the three principal polarisations, whose permittivities are the eigenvalues of the complex tensor. The electronic permittivity is the mean of those eigenvalues in the static limit, and so needn't be the mean index squared. At 589 nm the three polarisations have indices of 1.01, 2.66 and 2.78, and coefficients 4πk/λ of 76, 54 and 4.9 per μm. The principal polarisations aren't all linear here, so their indices differ from those of linear ones, which give the birefringence. The onsets that are given for single polarisations are for linear ones, which needn't be these. Where the polarisations differ much, a real film or powder can be far from their mean, depending on its grains' size and orientation. For the first polarisation, ε₁ is negative, and a flat face would reflect 76% of the light, so the coefficient says how fast light dies away inside the crystal, and not how much of a beam is absorbed. Strong transitions at lower photon energies push at least one polarisation's ε₁ near or below zero there. Local fields and those transitions' lifetimes would move and weaken that resonance, so the values at this wavelength are only rough.", "Sunlight (AM1.5G) offers 61.0 mA/cm² above the band gap of 0.69 eV, of which a film 500 nm thick on a mirror, with no reflection at its front, absorbs 50.4 by direct transitions. With only the radiative loss of a perfect absorber with that gap, a film's efficiency would be 18.8%. That is as uncertain as the absorption near the edge.", "The shift exceeds the gap that it corrects, so the strength of the absorption near the edge is uncertain.", "The onsets share the error of HSE06's gap. In our one test on a compound with trivalent Cu, Ag or Au, the mixed-valent AgO, HSE06's gap was a few tenths of an eV narrower than the measured one. But that measurement is probably of its wider, direct gap, so the test may show no error. HSE06 often overstates other metals' gaps between d levels.", "The remaining notes are on the crystal's structure and ground state.", "Only estimates put some other structures of this formula higher, so one may still be lower. They rest partly on a stored DFT result in the DFT code's r²SCAN, and partly on a structure that a learned potential relaxed, and DFT didn't."]}, "run_times": {"this_property": ["HSE06 single point with band energies, 3 runs (8 atoms, 128 k-points): from 9 s (bands at 3 k-points) to 20 s (bands at 15 k-points) on 16 vCPUs, summing to 48 s.", "HSE06 single point (8 atoms, 128 k-points): 7 s on 16 vCPUs (AMD EPYC).", "r²SCAN single point with independent-particle optics (8 atoms, 640 k-points, 160-point k-mesh for the optics, 75 bands, k·p interpolation between the k-points): 87 s on 4 vCPUs (Intel Xeon).", "r²SCAN single point with independent-particle optics (8 atoms, 640 k-points, 1 k-point for the optics, 10 empty bands): 53 s on 4 vCPUs (Intel Xeon).", "Together these used 24 vCPU-minutes."]}}